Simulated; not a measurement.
{"material": "amorphous Si₇₂Mg₂₈ oxynitride with 40% N", "nominal_atomic_percent": {"Mg": 11.51, "N": 23.56, "O": 35.34, "Si": 29.59}, "how_its_cells_were_made": "The learned potential PET-MAD-S 1.6 cooled 6 melts of about 102 atoms (starting temperature 3700 to 4200 K) at 82 to 92 K/ps, with its pressure corrected to DFT's, to 45% of their starting temperature, and then to 300 K in a few ps. VASP, in r²SCAN+rVV10 without spin, then relaxed each glass's atoms and volume at 0 K. Springs kept the hot anions from pairing. So fast a quench leaves more disorder than a real glass has, and the composition may really crystallise or unmix.", "cell": "Number 1 of 6. One cell's values scatter about the glass's.", "atoms_in_the_cell": {"Mg": 12, "N": 24, "O": 36, "Si": 30}, "structure": {"method": "A learned potential's quench, last relaxed in r²SCAN+rVV10 by our DFT code.", "cubic_cell_side_angstrom": 10.66, "positions_angstrom": {"Mg": [[9.85, 3.09, 10.17], [5.2, 0.62, 4.01], [3.73, 5.86, 6.74], [7.6, 8.32, 0.3], [0.49, 7.27, 7.69], [9.82, 0.07, 1.85], [7.06, 4.8, 0.66], [1.31, 4.39, 1.1], [2.62, 7.27, 9.6], [10.03, 6.2, 10.55], [2.62, 3.46, 5.32], [10.55, 1.66, 4.4]], "N": [[2.23, 9.66, 6.84], [3.7, 9.2, 9.31], [9.78, 4.37, 1.13], [1.91, 8.09, 4.48], [4.95, 2.43, 1.26], [10.24, 5.53, 8.55], [1.06, 3.51, 9.63], [0.36, 6.05, 5.24], [1.96, 1.48, 5.37], [3.68, 7.53, 1.07], [9.17, 4.15, 6.32], [6.0, 1.6, 5.58], [2.24, 6.05, 8.1], [1.85, 0.89, 8.38], [8.2, 3.64, 9.12], [1.03, 8.78, 9.16], [0.77, 10.56, 3.47], [8.32, 6.36, 4.91], [7.66, 6.04, 7.67], [5.43, 5.25, 1.81], [5.93, 8.34, 1.59], [9.45, 8.11, 6.38], [4.35, 3.78, 6.55], [6.12, 9.49, 4.09]], "O": [[6.61, 4.34, 5.33], [0.58, 3.51, 4.48], [6.02, 9.34, 10.05], [7.99, 10.32, 6.03], [9.44, 8.07, 10.43], [2.45, 1.53, 0.23], [2.94, 5.45, 5.02], [1.15, 3.93, 6.92], [3.44, 3.12, 9.02], [10.21, 0.04, 10.65], [9.22, 9.72, 8.43], [9.64, 1.89, 2.6], [4.21, 8.07, 5.87], [7.75, 1.28, 7.8], [5.74, 10.18, 7.45], [8.28, 9.46, 1.98], [4.17, 10.43, 1.1], [10.49, 0.24, 6.37], [10.08, 8.13, 3.63], [4.69, 3.28, 3.88], [7.47, 3.07, 1.67], [6.49, 0.56, 2.27], [7.21, 1.43, 10.43], [5.3, 5.03, 8.77], [3.44, 10.16, 4.46], [1.75, 6.16, 2.77], [5.5, 7.53, 8.35], [1.36, 6.33, 0.31], [5.05, 7.01, 3.75], [5.75, 2.47, 8.59], [8.66, 4.02, 3.69], [6.55, 7.82, 6.07], [3.13, 1.31, 2.83], [1.26, 8.55, 1.84], [7.08, 6.43, 10.26], [2.93, 3.93, 1.97]], "Si": [[2.16, 2.24, 9.43], [0.85, 8.9, 3.38], [4.49, 3.88, 2.26], [10.2, 9.38, 9.75], [5.27, 9.15, 8.6], [2.93, 8.98, 5.5], [8.13, 4.67, 5.03], [6.78, 0.58, 6.66], [6.79, 9.55, 2.57], [1.15, 4.77, 8.4], [1.83, 6.37, 4.39], [5.55, 8.13, 4.83], [7.92, 7.12, 6.39], [6.53, 1.81, 1.21], [3.65, 1.31, 1.27], [0.1, 4.39, 5.72], [5.46, 3.2, 5.38], [2.05, 7.17, 1.52], [9.31, 9.82, 6.83], [1.47, 0.57, 6.71], [9.05, 3.37, 2.27], [7.28, 2.24, 8.98], [9.8, 7.18, 4.9], [5.07, 6.88, 2.1], [8.83, 4.76, 7.96], [2.25, 9.81, 8.6], [4.7, 3.59, 8.17], [6.4, 6.25, 8.8], [2.26, 0.57, 3.98], [4.65, 9.0, 0.48]]}}, "density": {"method": "The volume that VASP's r²SCAN+rVV10 gave after the learned potential's quench.", "known_error": "It was 4% from the measured density (root mean square) in 45 oxide glasses and dense films.", "g_per_cm3": 2.8}, "thermal_conductivity": {"method": "Calculated by the harmonic theory of Allen and Feldman, in r²SCAN+rVV10 without spin, by our plane-wave PAW DFT code. That relaxed the cell's atoms again at its volume, to 0.003 eV/Å, and found its force constants by perturbation theory, at 500 eV and Γ. They were interpolated to 4×4×4 wavevectors, with the long-ranged forces of the Born charges. A mode's diffusivity sums its couplings to the others by the heat flux, and we gave that sum's delta function a Gaussian's standard deviation of 1.5 meV, which is four spacings of the lower half of the modes. The modes have Bose–Einstein statistics, and the structure is frozen at every temperature. Anharmonicity, the long free paths of sound waves, any electrons' heat and a film's interfaces are left out.", "known_error": "It usually reads low, and it failed its check on films. For about 55 bulk oxide glasses at room temperature, it gave a median 0.8 of the measured value, and 0.65 to 1.1 for eight in ten. About a quarter of those were measured as diffusivities, which we multiplied by our own heat capacities. For 19 oxide and nitride films the median was 0.8 too, but that range was 0.5 to 1.6, and it predicted the changes between one laboratory's films no better than assuming none. In–Zn and In–Ga–Zn oxides read 0.45 to 0.75, and no oxide of Hf or Zr could be checked. Other temperatures are nearly unchecked, and the cold values can be much lower still, as Si₃N₄'s was at 100 K.", "at_300_k_w_per_m_k": 1.19, "along_x_y_and_z_at_300_k_w_per_m_k": [1.16, 1.21, 1.18], "by_temperature_w_per_m_k": {"100 K": 0.515, "150 K": 0.774, "200 K": 0.958, "250 K": 1.09, "300 K": 1.19, "400 K": 1.31, "500 K": 1.39, "600 K": 1.44}}, "dielectric_response": {"method": "Perturbation theory in r²SCAN+rVV10 by our DFT code, on a shifted 2×2×2 mesh, with the ions' part from the harmonic modes at Γ. One soft mode can dominate that part in a cell.", "known_error": "These weren't themselves checked against measurements. In 356 oxide cells both constants were a median 2% above those of a method in VASP, whose static constant erred by about 25% against measured oxides. That one was 1.6 to 1.8 times too high for five of nine films with much La or Zr, and only 0.4 to 0.6 of the four highest measured constants, those of Nb₂O₅, SrTa₂O₆, LaLuO₃ and a bismuth borate.", "electronic_dielectric_constant": 3.06, "static_dielectric_constant": 8.05, "mean_born_charges_e": {"Mg": 2.05, "N": -2.18, "O": -1.88, "Si": 3.17}}, "run_times": ["r²SCAN+rVV10 relaxation, perturbation theory with a field and Allen–Feldman sums in our DFT code (102 atoms): 412 s on 16 vCPUs (AMD EPYC)."]}